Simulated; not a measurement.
{"film": "amorphous In–Ga oxide (In:Ga = 1:5)", "defect": "one added H", "series": "Added H atoms in amorphous In–Ga oxide (In:Ga = 1:5), from site to site", "method": "Plane-wave PAW DFT in our DFT code, at the one k-point (¼, ¼, ¼) and at the film's own fixed lattice. r²SCAN found the structures, with the middle of a smooth cutoff at 330 eV in the searches and then at 540 eV. HSE06, DD-PBE0 and HISS are single points at those structures, at 510 eV. DD-PBE0 has 1/ε∞ = 0.298 of exact exchange, by the film's calculated ε∞, and HISS is a double range-separated hybrid. An even number of electrons was relaxed without spin, and then tested for a lower magnetic state in r²SCAN, but in the hybrids only at saddles with a narrow gap. \"HSE06, relaxed\" is no single point, but has each structure converged again in HSE06. At each charge DFT relaxed starting structures about the site, and for a full shell that stayed there a learned potential proposed more. The lowest form at the site was taken, which needn't be the lowest in the cell. Where hops were searched, it then settled, step by step, into any lower minimum that it reaches with its electrons kept, either over less than 0.2 eV or, if that minimum is no hop away, by a way no higher than its lowest hop. Values are for the settled form unless they say otherwise. H was searched throughout one sphere, of radius 3.5 Å about an O, so its forms lie at different places. At +1 it's a hydroxyl. At −1 it was searched as H⁻ on metal, and separately as a hydroxyl beside two electrons that metals trap within 4.2 Å of the H, and a level takes the lower of those in each method unless it says otherwise. That second search mostly began by drawing two metals together as the O between them made way. It had no learned potential, hops or settling, so how fast its form arises is unknown, and charge 0 wasn't started from it. A hop moves an O or H by over 1.5 Å to another site, or changes what an H is bonded to. It keeps any trapped electrons at every minimum and saddle on its way, and in r²SCAN has a barrier back of at least 0.15 eV. Its barrier is r²SCAN's highest saddle over the start, with no zero-point energy or correction for images. Where it has several, those within 0.1 eV of that one were tested too, and some lower ones, as where its prefactor is large. Its rate adds the waiting time over any of them that lengthens the wait by a quarter or more in some method. An untested one may still be the slowest. A rate is along that one way, and counts no time in any minimum but the start. A hop's end may fall further. A single hop may be undone, so these aren't the activation energies of diffusion. Climbing-image nudged elastic bands (NEBs) ran towards the likeliest neighbouring minima. A saddle was sought at each hump, and any that converged was relaxed down both sides, until saddles, or NEBs with no hump, joined the two ends, or a few rounds had run. The lowest hops found are given, with each sort of end in turn. Rates are from harmonic transition-state theory with quantum modes and no thermal expansion, times Skodje and Truhlar's tunnelling factor for a parabolic barrier. A prefactor is one saddle's rate divided by exp(−barrier/kT), so it includes the zero-point energy, which the barrier leaves out. Every method's rate has r²SCAN's prefactor, in which any other mode within 15 cm⁻¹ of zero counts as 15. The modes are the whole cell's, at the lower cutoff. Structures and charges are r²SCAN's. In, Ga and Zn count as bonded to O within 2.65, 2.35 and 2.5 Å, and to H within 2.45, 2.2 and 2.25. A bond to O is broken or made if it passes that by 0.15 Å on both sides. Coordinates are in Å from the O, the vacant site, the H or the middle of two H.", "film's_making": "The film is modelled by 8 cubic, periodic and stoichiometric cells of 180 atoms, with no surface and no hydrogen of their own. A learned potential cooled each from a melt, at 10 K/ps from 1,900 to 700 K, at no pressure. r²SCAN relaxed the cells to zero pressure, though a cube keeps a shear stress of about 1 GPa, and aged them: it put a vacancy (neutral, and +2) or a proton at each O, or a hydride beside each metal atom, relaxed, undid that and relaxed again, and kept any form that was over 0.04 eV lower with no O–O or metal–metal bond. A wider search can still find lower ones. A sputtered or ALD film isn't made so, and its structure may differ.", "known_errors": "At 34 sites r²SCAN's search was repeated with twice the effort and another seed. Of their 50 lowest barriers, 37 stayed within 0.05 eV. The rest moved by a median of 24%, and three several-fold, mostly as the defect began in another form. At the full cutoff and with opposite finite differences, 12 hops' r²SCAN prefactors moved by 0.08 of a decade (root mean square; 20%), but the harmonic approximation itself wasn't tested. Converged again in cells eight times as large, in r²SCAN at the lower cutoff, 61 barriers moved by 0.10 eV (root mean square; 12% of their mean), and most where the defect rearranges the film widely. Nine more had saddles whose filled level lay over r²SCAN's conduction edge or within 0.3 eV of it, and at least four of those ionised. Even with their electrons kept at the defect, the nine fell by 25% on average (17% in HSE06 at those structures), and two by over 75%. At the same structures, 31 r²SCAN barriers differed in VASP by 0.05 eV (root mean square; 6%). Against the RPA at the same structures, 36 barriers of defects with H were on average 12% lower in r²SCAN, and 7 to 8% in HSE06 and DD-PBE0, while HISS's scattered by 12%. For 24 of bare vacancies, the root mean square difference was 5% in HSE06 and DD-PBE0, 10% in r²SCAN and 14% in HISS. ", "lab_check": "We found no measurement of single hops in a film, or of H⁻'s, so only H⁺'s long-range diffusion was tested. For H⁺ in crystalline In₂O₃, HSE06's diffusivity at 450 °C was 6 times the measured one, within our bar of 30 times, but its activation energy was 44% (0.21 eV) too high, which misses our bar of 25%. In amorphous InGaZnO₄, HSE06's diffusivity (a geometric mean of eight cells) was off from four measured ones by a factor of 12 (from the logarithms' root mean square), within the bar of 30, being about 12 times too low at 100 °C and 19 times too high at 400. Its activation energy was 54% (0.44 eV) over the slope through those four, which misses the bar of 25%, and the other methods' were 46 to 68% over. The search was widened after the first comparison, in which HSE06 had a factor of 14 and 61%. The four are from one study, by way of a later paper's figure, of films rich in H whose ratio we took to be 1:1:1, and don't lie on one line: deuterium's slope up to 200 °C is 0.89 eV, and H's from 300 °C is 1.29. In crystalline ZnO, where we set no bar as measured slopes disagree, HSE06's diffusivity at 300 °C was about 85 times two measured ones, which traps may lower. Models of films' anneals and transistors' drift that were built on like calculations have missed their tests against measurements.", "cell": {"atoms": "In12 Ga60 O108", "side_Å": 12.97, "film's_density_g/cm³": 5.5}, "site": "cell 1, site 151, an O that was chosen at random, apart from its cell's others", "charges": [{"charge": "+1", "start": {"hydrogen_is": "a hydroxyl", "hydrogen": [{"nearest_O_Å": 0.995, "next_O_Å": 1.69, "between_those_O_Å": 2.68, "nearest_O's_metals": "Ga at 1.96 Å (5 O), In at 2.15 Å (6 O)", "Bader_charge_e": 0.61}]}, "search": "18 relaxations at neighbouring places, 30 NEBs and 34 saddles", "hops": [{"hop": "the proton moves to another O", "saddles_on_the_way": 1, "H_moves_Å": [1.69], "film's_change": {"furthest_move": "O by 0.55 Å", "move_over_0.5_Å": "1 O", "bonds_broken": "2 Ga–O"}, "saddle": {"its_unstable_mode_moves_most": "H", "hydrogen": [{"nearest_O_Å": 1.159, "next_O_Å": 1.27, "between_those_O_Å": 2.4, "nearest_O's_metals": "Ga at 1.85 Å (4 O), In at 2.16 Å (6 O)", "Bader_charge_e": 0.61}], "atoms_within_3.5_Å_of_the_moving_H_xyz": "H 0.00 0.00 0.00; O -0.19 -0.91 -0.69; O -0.18 0.89 0.89; Ga -1.91 -0.86 -0.02; Ga -0.20 2.34 -0.25; Ga 2.10 -1.06 0.24; O 1.05 -1.35 1.68; O 2.44 0.67 -0.44; Ga 0.41 0.19 2.63; O 0.22 1.82 -1.99; O -2.71 0.34 -1.28; O -2.62 -0.11 1.54; In 0.62 -1.69 -2.54; O 2.31 -2.07 -1.26", "imaginary_wavenumber_cm⁻¹": 647}, "end": {"hydrogen_is": "a hydroxyl", "hydrogen": [{"nearest_O_Å": 0.998, "next_O_Å": 1.61, "between_those_O_Å": 2.59, "nearest_O's_metals": "Ga at 1.89 Å (4 O), Ga at 2.05 Å (5 O)", "Bader_charge_e": 0.6}]}, "end_over_the_start_eV": {"r²SCAN": 0.39, "HSE06": 0.37, "DD-PBE0": 0.36, "HISS": 0.34, "HSE06, relaxed": 0.37}, "barrier_eV": {"r²SCAN": 0.58, "HSE06": 0.57, "DD-PBE0": 0.58, "HISS": 0.57, "HSE06, relaxed": 0.58}, "barrier's_range_across_methods": {"eV": 0.01, "percent_of_their_mean": 2}, "zero-point_change_eV": -0.12, "rates": {"100 °C": {"prefactor_THz": 730.0, "log10_of_the_rate_per_second": {"r²SCAN": 7.0, "HSE06": 7.1, "DD-PBE0": 7.1, "HISS": 7.1, "HSE06, relaxed": 7.1}, "range_in_decades": 0.1, "H's_rate_over_D's": 3.6}, "250 °C": {"prefactor_THz": 280.0, "log10_of_the_rate_per_second": {"r²SCAN": 8.8, "HSE06": 8.9, "DD-PBE0": 8.9, "HISS": 8.9, "HSE06, relaxed": 8.9}, "range_in_decades": 0.1, "H's_rate_over_D's": 2.5}, "400 °C": {"prefactor_THz": 170.0, "log10_of_the_rate_per_second": {"r²SCAN": 9.9, "HSE06": 9.9, "DD-PBE0": 9.9, "HISS": 9.9, "HSE06, relaxed": 9.9}, "range_in_decades": 0.1, "H's_rate_over_D's": 2.1}}}, {"hop": "the proton moves to another O", "saddles_on_the_way": 2, "H_moves_Å": [3.51], "film's_change": {"furthest_move": "Ga by 0.59 Å", "move_over_0.5_Å": "1 Ga", "bonds_broken": "1 Ga–O", "bonds_made": "1 Ga–O"}, "saddle": {"its_unstable_mode_moves_most": "H", "hydrogen": [{"nearest_O_Å": 1.043, "next_O_Å": 1.47, "between_those_O_Å": 2.42, "nearest_O's_metals": "Ga at 1.88 Å (4 O), Ga at 2.10 Å (4 O), Ga at 2.12 Å (5 O)", "Bader_charge_e": 0.62}], "atoms_within_3.5_Å_of_the_moving_H_xyz": "H 0.00 0.00 0.00; O 0.66 0.20 0.78; O -0.44 0.32 -1.37; Ga 1.88 0.61 -0.59; Ga -2.07 0.82 -0.68; Ga -0.03 1.87 1.90; O -0.87 2.53 0.29; Ga 0.96 -1.02 2.47; O 2.10 -0.41 -2.05; O -0.19 -2.37 2.08; O -3.02 -0.79 -0.77; O 0.13 0.42 3.22; In 0.33 -0.16 -3.26; O 2.15 2.35 -1.18; O -3.00 1.41 0.87", "imaginary_wavenumber_cm⁻¹": 102}, "end": {"hydrogen_is": "a hydroxyl", "hydrogen": [{"nearest_O_Å": 0.967, "next_O_Å": 2.28, "between_those_O_Å": 2.61, "nearest_O's_metals": "Ga at 1.92 Å (5 O), Ga at 2.17 Å (5 O), Ga at 2.23 Å (5 O)", "Bader_charge_e": 0.58}]}, "end_over_the_start_eV": {"r²SCAN": 0.43, "HSE06": 0.47, "DD-PBE0": 0.47, "HISS": 0.47}, "barrier_eV": {"r²SCAN": 0.67, "HSE06": 0.68, "DD-PBE0": 0.69, "HISS": 0.72, "HSE06, relaxed": 0.68}, "barrier's_range_across_methods": {"eV": 0.05, "percent_of_their_mean": 8}, "zero-point_change_eV": -0.07, "rates": {"100 °C": {"prefactor_THz": 96.0, "log10_of_the_rate_per_second": {"r²SCAN": 5.0, "HSE06": 4.8, "DD-PBE0": 4.6, "HISS": 4.3, "HSE06, relaxed": 4.8}, "range_in_decades": 0.7, "H's_rate_over_D's": 1.6}, "250 °C": {"prefactor_THz": 63.0, "log10_of_the_rate_per_second": {"r²SCAN": 7.4, "HSE06": 7.3, "DD-PBE0": 7.1, "HISS": 6.9, "HSE06, relaxed": 7.3}, "range_in_decades": 0.5, "H's_rate_over_D's": 1.4}, "400 °C": {"prefactor_THz": 51.0, "log10_of_the_rate_per_second": {"r²SCAN": 8.7, "HSE06": 8.6, "DD-PBE0": 8.5, "HISS": 8.3, "HSE06, relaxed": 8.6}, "range_in_decades": 0.4, "H's_rate_over_D's": 1.3}}, "notes": ["At the end, relaxing in HSE06 led to another structure, with a move of 1.5 Å, so that has no value."]}, {"hop": "the proton moves to another O", "saddles_on_the_way": 2, "H_moves_Å": [3.66], "film's_change": {"furthest_move": "O by 0.42 Å"}, "saddle": {"its_unstable_mode_moves_most": "H", "hydrogen": [{"nearest_O_Å": 1.183, "next_O_Å": 1.29, "between_those_O_Å": 2.36, "nearest_O's_metals": "Ga at 1.94 Å (5 O), Ga at 2.00 Å (5 O), Ga at 2.14 Å (5 O)", "Bader_charge_e": 0.6}], "atoms_within_3.5_Å_of_the_moving_H_xyz": "H 0.00 0.00 0.00; O -1.09 0.01 0.47; O 1.04 0.72 -0.27; Ga -0.05 1.88 0.64; Ga -2.52 -0.23 -0.82; O -0.29 -2.40 1.19; O -1.47 -1.51 -1.89; In 0.23 -2.71 -0.78; O 1.16 -1.48 -2.12; Ga -1.85 -1.40 1.66; In 2.17 0.56 -2.05; O -1.07 2.74 -0.75; O -1.19 2.29 2.08; O 0.32 0.98 -3.16; Ga -0.24 -0.82 -3.28; O 2.49 1.03 2.12; O -2.34 1.05 -2.30", "imaginary_wavenumber_cm⁻¹": 1086}, "end": {"hydrogen_is": "a hydroxyl", "hydrogen": [{"nearest_O_Å": 0.969, "next_O_Å": 1.96, "between_those_O_Å": 2.55, "nearest_O's_metals": "Ga at 2.04 Å (5 O), Ga at 2.07 Å (5 O), Ga at 2.18 Å (5 O)", "Bader_charge_e": 0.58}]}, "end_over_the_start_eV": {"r²SCAN": 0.25, "HSE06": 0.29, "DD-PBE0": 0.3, "HISS": 0.32, "HSE06, relaxed": 0.29}, "barrier_eV": {"r²SCAN": 0.9, "HSE06": 0.93, "DD-PBE0": 0.96, "HISS": 1.0, "HSE06, relaxed": 0.93}, "barrier's_range_across_methods": {"eV": 0.1, "percent_of_their_mean": 11}, "zero-point_change_eV": -0.14, "rates": {"100 °C": {"prefactor_THz": 2800.0, "log10_of_the_rate_per_second": {"r²SCAN": 3.3, "HSE06": 2.9, "DD-PBE0": 2.5, "HISS": 1.9, "HSE06, relaxed": 2.9}, "range_in_decades": 1.4, "H's_rate_over_D's": 5.4}, "250 °C": {"prefactor_THz": 680.0, "log10_of_the_rate_per_second": {"r²SCAN": 6.1, "HSE06": 5.9, "DD-PBE0": 5.6, "HISS": 5.2, "HSE06, relaxed": 5.9}, "range_in_decades": 1.0, "H's_rate_over_D's": 3.0}, "400 °C": {"prefactor_THz": 360.0, "log10_of_the_rate_per_second": {"r²SCAN": 7.8, "HSE06": 7.6, "DD-PBE0": 7.4, "HISS": 7.0, "HSE06, relaxed": 7.6}, "range_in_decades": 0.8, "H's_rate_over_D's": 2.3}}}]}, {"charge": "−1", "start": {"hydrogen_is": "H on metal", "hydrogen": [{"nearest_O_Å": 2.511, "its_metals": "Ga at 1.61 Å (5 O)", "Bader_charge_e": -0.46}]}, "search": "41 relaxations at neighbouring places, 18 NEBs and 25 saddles", "ionising": "It can give electrons to the conduction band, as it becomes a hydroxyl. In r²SCAN the lowest such way found has its top 1.65 eV over the start. That is only an upper bound, and has no rate, since the band lies well over its true edge at this k-point.", "hops": [{"hop": "H moves among the metals", "saddles_on_the_way": 2, "H_moves_Å": [1.79], "film's_change": {"furthest_move": "O by 0.62 Å", "move_over_0.5_Å": "3 O", "bonds_broken": "1 Ga–O", "bonds_made": "1 In–O and 1 Ga–O"}, "saddle": {"its_unstable_mode_moves_most": "H", "hydrogen": [{"nearest_O_Å": 2.34, "its_metals": "Ga at 1.91 Å (5 O), Ga at 2.16 Å (5 O)", "Bader_charge_e": -0.52}], "atoms_within_3.5_Å_of_the_moving_H_xyz": "H 0.00 0.00 0.00; Ga 0.09 1.22 -1.48; Ga -1.57 -1.33 -0.66; O -0.98 -0.20 -2.11; O -1.23 2.11 -0.37; Ga -2.15 1.34 1.03; O -0.19 -2.59 -1.11; O 1.98 -1.82 0.98; O -2.84 -0.32 0.47; O 2.75 0.95 -0.10; O 1.65 1.09 -2.53; O -1.34 1.17 2.69; Ga 2.00 2.41 0.83; Ga 2.98 -0.33 1.30; Ga 1.53 -2.86 -0.45; O 2.17 0.98 2.31; O 1.07 3.11 -0.78; Ga 0.52 1.47 3.07", "imaginary_wavenumber_cm⁻¹": 444}, "end": {"hydrogen_is": "H on metal", "hydrogen": [{"nearest_O_Å": 2.488, "its_metals": "Ga at 1.62 Å (5 O)", "Bader_charge_e": -0.49}]}, "end_over_the_start_eV": {"r²SCAN": 0.66, "HSE06": 0.69, "DD-PBE0": 0.7, "HISS": 0.75, "HSE06, relaxed": 0.68}, "barrier_eV": {"r²SCAN": 0.98, "HSE06": 1.01, "DD-PBE0": 1.04, "HISS": 1.12, "HSE06, relaxed": 1.02}, "barrier's_range_across_methods": {"eV": 0.14, "percent_of_their_mean": 13}, "zero-point_change_eV": -0.09, "rates": {"100 °C": {"prefactor_THz": 330.0, "log10_of_the_rate_per_second": {"r²SCAN": 1.2, "HSE06": 0.8, "DD-PBE0": 0.5, "HISS": -0.6, "HSE06, relaxed": 0.8}, "range_in_decades": 1.8, "H's_rate_over_D's": 2.0}, "250 °C": {"prefactor_THz": 200.0, "log10_of_the_rate_per_second": {"r²SCAN": 4.8, "HSE06": 4.5, "DD-PBE0": 4.3, "HISS": 3.5, "HSE06, relaxed": 4.5}, "range_in_decades": 1.3, "H's_rate_over_D's": 1.6}, "400 °C": {"prefactor_THz": 160.0, "log10_of_the_rate_per_second": {"r²SCAN": 6.8, "HSE06": 6.6, "DD-PBE0": 6.4, "HISS": 5.8, "HSE06, relaxed": 6.6}, "range_in_decades": 1.0, "H's_rate_over_D's": 1.5}}}, {"hop": "from H on metal to a hydroxyl", "saddles_on_the_way": 2, "H_moves_Å": [2.26], "film's_change": {"furthest_move": "Ga by 0.94 Å", "move_over_0.5_Å": "1 Ga and 1 O", "bonds_broken": "4 Ga–O", "bonds_made": "1 In–O and 1 Ga–O"}, "saddle": {"its_unstable_mode_moves_most": "H", "hydrogen": [{"nearest_O_Å": 1.295, "next_O_Å": 2.43, "between_those_O_Å": 3.24, "nearest_O's_metals": "Ga at 1.82 Å (5 O), Ga at 1.84 Å (4 O)", "Bader_charge_e": 0.1}], "atoms_within_3.5_Å_of_the_moving_H_xyz": "H 0.00 0.00 0.00; O -1.01 0.57 0.58; Ga 0.85 -0.79 -1.17; Ga -0.02 2.13 0.60; O 0.19 -2.41 0.19; Ga -2.68 -0.01 0.19; O -0.57 -1.21 -2.61; Ga 0.52 -2.23 1.93; O 1.11 2.70 -0.77; O 1.52 0.52 -2.62; O -0.31 -0.88 2.96; O 0.81 2.01 2.27; O -1.22 1.67 -2.64; O 2.08 -2.07 -1.70", "imaginary_wavenumber_cm⁻¹": 920}, "end": {"hydrogen_is": "a hydroxyl", "hydrogen": [{"nearest_O_Å": 0.984, "next_O_Å": 1.78, "between_those_O_Å": 2.76, "nearest_O's_metals": "Ga at 1.85 Å (5 O), Ga at 1.95 Å (4 O)", "Bader_charge_e": 0.62}], "trapped_electrons": {"of_the_highest_filled_level": "Ga with 2 O has 42% (and gains 1.12 e)"}}, "end_over_the_start_eV": {"r²SCAN": 1.14, "HSE06": 1.06, "DD-PBE0": 1.1, "HISS": 1.19, "HSE06, relaxed": 1.06}, "barrier_eV": {"r²SCAN": 1.58, "HSE06": 1.61, "DD-PBE0": 1.66, "HISS": 1.74, "HSE06, relaxed": 1.6}, "barrier's_range_across_methods": {"eV": 0.16, "percent_of_their_mean": 10}, "zero-point_change_eV": -0.05, "rates": {"100 °C": {"prefactor_THz": 280.0, "log10_of_the_rate_per_second": {"HSE06": -7.3, "DD-PBE0": -7.9, "HISS": -9.0, "HSE06, relaxed": -7.2}, "range_in_decades": 1.8, "H's_rate_over_D's": 2.4}, "250 °C": {"prefactor_THz": 170.0, "log10_of_the_rate_per_second": {"HSE06": -1.3, "DD-PBE0": -1.7, "HISS": -2.5, "HSE06, relaxed": -1.2}, "range_in_decades": 1.3, "H's_rate_over_D's": 1.8}, "400 °C": {"prefactor_THz": 130.0, "log10_of_the_rate_per_second": {"HSE06": 2.1, "DD-PBE0": 1.7, "HISS": 1.1, "HSE06, relaxed": 2.1}, "range_in_decades": 1.0, "H's_rate_over_D's": 1.6}}, "notes": ["At the saddle, in r²SCAN, the highest filled level lies over the conduction edge or within 0.3 eV of it, so in a larger cell the band may take its electrons."]}]}], "note_on_the_runs": "A run of rough relaxations has up to four, with the time of all and the steps of the longest.", "run_times": ["rough r²SCAN relaxations of a search, in our DFT code, 18 runs (181 atoms): 116 to 1,594 s each on 4 vCPUs (AMD EPYC, Intel Xeon).", "rough r²SCAN bands, with their saddles and descents, in our DFT code, 30 runs (181 atoms): 171 to 4,171 s each on 8 vCPUs (AMD EPYC, Intel Xeon).", "rough r²SCAN bands, with their saddles and descents, in our DFT code, 18 runs (181 atoms): 280 to 6,787 s each on 4 vCPUs (AMD EPYC, Intel Xeon).", "r²SCAN saddle search and single point, in our DFT code, 6 runs (181 atoms): 366 to 838 s each on 8 vCPUs (Intel Xeon).", "single points in HSE06, DD-PBE0, HISS, with the search for lower states, in our DFT code, 10 runs (181 atoms): 40 to 112 s each on one H100.", "HSE06 saddle search and single point, in our DFT code, 5 runs (181 atoms): 27 to 42 s each on one H100.", "r²SCAN relaxation and single point, in our DFT code, 5 runs (181 atoms): 189 to 604 s each on 8 vCPUs (AMD EPYC, Intel Xeon).", "HSE06 relaxation and single point, in our DFT code, 5 runs (181 atoms): 23 to 33 s each on one H100.", "the whole cell's rough r²SCAN force constants, by finite differences, in our DFT code, 7 runs (181 atoms): 196 to 248 s each on one H100."]}